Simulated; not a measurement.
{"formula": "Na2MgTeS4", "space_group": "Imma", "property": "spin–orbit splittings at the band edges", "method": {"name": "r²SCAN with spin–orbit coupling", "program": "dft", "known_error": "In our tests on 11 semiconductors with no atom heavier than tellurium, r²SCAN's split-off energies were typically 5% under the measured ones (in Carrier and Wei, arXiv:cond-mat/0403409), while its gaps are usually too narrow, and its spin splittings have had only one test against measurement (Sakano et al., arXiv:1205.3005)."}, "notes": ["The bands, and so the gap, were made self-consistent with spin–orbit coupling, with no atom moved.", "The crystal has an inversion, which with time reversal keeps every level twofold, so no band's spins are split.", "Coordinates of k are in the reciprocal axes of the conventional cell."], "caution": "The crystal's structure or ground state is in some doubt; see the notes after the results.", "structure": {"cell": {"a": 7.773, "b": 7.804, "c": 11.004}, "sites": [["Na", "4a", 0, 0, 0], ["Na", "4c", 0.25, 0.25, 0.25], ["Mg", "4b", 0, 0, 0.5], ["Te", "4d", 0.25, 0.25, 0.75], ["S", "8h", 0, 0.0128, 0.7418], ["S", "8i", 0.2297, 0.25, 0.5088]], "relaxed_in": "r²SCAN", "starting_structure": "a calculated one from the Alexandria database"}, "values": {"r²SCAN_gap_without_the_coupling_eV": 0.8, "r²SCAN_gap_with_the_coupling_eV": 0.75, "valence_top_at": "zone-boundary point k = (0, 0, 1)", "conduction_bottom_at": "zone-boundary point k = (0, 0.5, 0.5)", "valence_spin_splitting_meV": 0, "valence_spin_splitting_coefficient_α_eV_Å": 0, "conduction_spin_splitting_meV": 0, "conduction_spin_splitting_coefficient_α_eV_Å": 0}, "ground_state": {"method": "r²SCAN", "program": "dft", "energy_above_hull_meV_per_atom": 74, "magnetic_order": "none"}, "notes_on_the_results": {"notes": ["Without the coupling, neither edge is a threefold level that lies clear of the other bands, so no split-off energy is given.", "The remaining notes are on the crystal's structure and ground state.", "Without spin–orbit coupling, a narrow gap in r²SCAN of a compound of Sb, Te, Hg or Tl can be too wide as well as too narrow."]}, "run_times": {"this_property": ["r²SCAN+SOC single point with band energies (16 atoms, 48 k-points, with a search for the band edges over many further k-points): 24 s on 16 vCPUs (Intel Xeon)."]}}